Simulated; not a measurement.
{"formula": "CsVO3", "space_group": "Pbcm", "property": "relaxed structure and ground state", "method": {"name": "vdW-DF-cx", "program": "VASP 6.6.1", "in_general": "The crystal is relaxed with density functional theory in VASP, a plane-wave PAW code, using vdW-DF-cx, a nonlocal van der Waals functional, with spin. DFT starts from a learned potential's guess (PET-MAD or PET-OMat) where that lies near the starting structure, and from the starting structure too where the guess goes far. A few collinear magnetic orders are tried wherever a moment survives, and the relaxation keeps the starting symmetry unless such an order lowers it. All this is at 0 K, for perfectly ordered crystals, without zero-point energy, spin–orbit coupling or a Hubbard U. VASP gives the energies, forces and stresses, and our own optimiser moves the atoms and the cell, with the stress corrected for the finite cutoff."}, "structure": {"cell": {"a": 5.402, "b": 12.147, "c": 5.792}, "sites": [["Cs", "4d", 0.0822, 0.0984, 0.25], ["V", "4d", 0.4494, 0.8287, 0.25], ["O", "4c", 0.4558, 0.25, 0], ["O", "4d", 0.1462, 0.8464, 0.25], ["O", "4d", 0.4122, 0.4491, 0.25]], "relaxed_in": "vdW-DF-cx", "starting_structure": "a measured one from the Crystallography Open Database", "before_relaxation": {"space_group": "Pbcm", "cell": {"a": 5.393, "b": 12.249, "c": 5.786}, "sites": [["Cs", "4d", 0.0817, 0.099, 0.25], ["V", "4d", 0.4511, 0.8277, 0.25], ["O", "4c", 0.4545, 0.25, 0], ["O", "4d", 0.1512, 0.8459, 0.25], ["O", "4d", 0.4099, 0.4467, 0.25]]}}, "values": {"volume_Å3_per_atom": 19.0, "density_g_per_cm3": 4.05, "formation_energy_eV_per_atom": -2.457, "band_gap_eV": 3.08, "least_direct_gap_eV": 3.1, "magnetic_order": "none"}, "measured": ["Measured at an unlisted temperature: a = 5.393 Å, b = 12.249 Å and c = 5.786 Å (Hawthorne and Calvo, Journal of Solid State Chemistry 22, 157, 1977; COD 1527493). The relaxed volume is 0.6% smaller. In the measured cell, the relaxed fractional coordinates put every atom within 0.04 Å of its measured place."], "notes_on_the_results": {"notes": ["Relaxed CsVO₃: space group Pbcm, 20 atoms in the primitive cell, 19.00 Å³ per atom, 4.05 g/cm³", "Neighbours: Cs has 10 O at 3.08 to 3.45 Å [2 more O at 4.12 Å]. V has 4 O (1 at 1.64, 1 at 1.65 and 2 at 1.81 Å) [VO₄ tetrahedron, uneven bonds]. O1 has 2 V at 1.81 Å (147° apart) and 2 Cs at 3.09 Å. O2 has 1 V at 1.65 Å and 4 Cs (1 at 3.08, 2 at 3.22 and 1 at 3.26 Å). O3 has 1 V at 1.64 Å and 4 Cs (1 at 3.23, 1 at 3.28 and 2 at 3.45 Å). The shortest V–V distance is 3.47 Å, Cs–V 3.77 Å and Cs–Cs 3.86 Å.", "Formation energy: −2.457 eV per atom, from bcc Cs (space group Im-3m), bcc V (space group Im-3m) and O₂ molecules.", "Magnetism: no moments survive from a start with parallel spins.", "Band gap (vdW-DF-cx): 3.08 eV, indirect, from a point near k = (0.5, 0, 0.33) to the zone-boundary point k = (0.5, 0, 0). The least direct gap is 3.10 eV, at the zone-boundary point k = (0.5, 0, 0). Here k is in the reciprocal axes of the conventional cell."]}, "run_times": {"this_calculation": ["VASP, vdW-DF-cx single point, 2 runs (20 atoms): 2.2 min (18 k-points, spin-polarised, light settings) and 2.2 min (60 k-points) on 32 vCPUs (AMD EPYC).", "The learned potential PET-OMat, finite-difference Hessian to precondition DFT's relaxation (20 atoms): 12 s on 4 vCPUs (AMD EPYC).", "VASP, vdW-DF-cx relaxation (20 atoms, 18 k-points, 6 steps): 7.0 min on 32 vCPUs (AMD EPYC).", "VASP, vdW-DF-cx single point with band energies (20 atoms, 24 k-points, bands at 81 k-points): 6.9 min on 32 vCPUs (AMD EPYC).", "Together these used 9.7 vCPU-hours."]}}